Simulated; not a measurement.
{"formula": "Er2OS2", "space_group": "P2_1/c", "property": "effective masses", "method": {"name": "r²SCAN without spin–orbit coupling or phonons, as the bare bands' conductivity masses, averaged over each edge's carriers at 300 K", "program": "Our DFT code and BoltzTraP2 26.3.1", "known_error": "We have no test with 4f electrons in the core, and in our tests against HSE06 with spin–orbit coupling, r²SCAN's mean masses were 8% off for the electrons of 12 semiconductors and 13% off for the holes of nine, which were mostly too light."}, "notes": ["A carrier's mass is the harmonic mean over directions.", "The distance to the next band is the least at one k-point, among the states within 0.1 eV of the edge.", "Real 4f levels, which are left out, can lie within the gap, and then take the place of a band edge.", "Coordinates of k are in the reciprocal axes of the conventional cell.", "The remaining notes are on the crystal's structure and ground state.", "Er is calculated as trivalent, with its 4f electrons held in the core, so their moment and levels are left out. Its PAW file is pslibrary's, regenerated with an added f projector that was set by agreement with VASP.", "The gap in r²SCAN is usually too narrow, but the 4f levels that are left out, above all Pr's and Tb's, can really lie inside a wide gap, and make the real one narrower still."], "structure": {"cell": {"a": 8.181, "b": 6.801, "c": 6.789, "beta": 99.55}, "sites": [["Er", "4e", 0.0753, 0.1453, 0.3236], ["Er", "4e", 0.3608, 0.5534, 0.2501], ["O", "4e", 0.1164, 0.087, 0.6499], ["S", "4e", 0.1809, 0.6321, 0.5786], ["S", "4e", 0.4242, 0.2227, 0.4694]], "relaxed_in": "r²SCAN", "starting_structure": "a calculated one from the Materials Project"}, "values": {"electron_mass_mₑ": 2.4, "electron_masses_by_direction_mₑ": {"along b": 1.3, "at 19° from c": 2.7, "at 19° from the normal to the bc plane": 9.0}, "electron_density_of_states_mass_mₑ": 5.7, "effective_density_of_conduction_states_at_300_K_per_cm3": 3.4e+20, "conduction_bottom_at": "near k = (0.5, 0.34, 0.01)", "distance_to_the_next_conduction_band_eV": 0.0, "hole_mass_mₑ": 1.1, "hole_masses_by_direction_mₑ": {"at 13° from c": 0.52, "at 13° from the normal to the bc plane": 2.3, "along b": 2.7}, "hole_density_of_states_mass_mₑ": 1.3, "effective_density_of_valence_states_at_300_K_per_cm3": 3.8e+19, "valence_top_at": "Γ", "distance_to_the_next_valence_band_eV": 0.1}, "ground_state": {"method": "r²SCAN", "program": "our DFT code", "energy_above_hull_meV_per_atom": 16, "magnetic_order_without_4f_moments": "none"}, "run_times": {"this_property": ["Our DFT code, r²SCAN single point with band energies, 6 runs (20 atoms, 30 k-points): from 9 s (bands at 48 k-points) to 26 s (bands at 248 k-points) on 16 vCPUs (AMD EPYC), summing to 2.2 min.", "Our DFT code, r²SCAN single point with band energies (20 atoms, 30 k-points, bands at 1 k-point): 9 s on 4 vCPUs (AMD EPYC).", "BoltzTraP2, band interpolation and Boltzmann transport (20 atoms, 6 bands, 800 irreducible k-points): 28 s on 4 vCPUs (AMD EPYC).", "Together these used 37 vCPU-minutes."]}}